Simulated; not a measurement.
{"formula": "Pd2AuBr6", "space_group": "C2/m", "property": "band gap", "method": {"name": "HSE06, without phonons or spin–orbit coupling, but for the values that name the coupling", "program": "dft", "known_error": "We have no test on such magnets, and in our tests on 44 magnetic insulators of 3d metals HSE06 missed the measured gap by 0.7 eV on average."}, "notes": ["Whether the gap is direct is judged in the zone of the magnetic cell, which is twice as large as the crystal's primitive cell and folds its bands.", "That is with the moments along c, and is only an estimate, since a magnet's band edges may be other states in the two methods.", "The remaining notes are on the crystal's structure and ground state.", "r²SCAN+rVV10 can choose the wrong magnetic order, or give one to a crystal that really has none."], "values": {"band_gap_eV": 1.05, "gap_type": "indirect", "least_direct_gap_eV": 1.15, "band_gap_with_spin_orbit_eV": 1.02, "sizes_of_the_largest_moments_within_atomic_spheres_μB": {"Au": 0.36}}, "structure": {"cell": {"a": 7.724, "b": 12.911, "c": 6.285, "beta": 119.3}, "sites": [["Pd", "4e", 0.25, 0.25, 0], ["Au", "2c", 0, 0, 0.5], ["Br", "4g", 0, 0.1349, 0], ["Br", "8j", 0.2265, 0.3611, 0.3026]], "relaxed_in": "r²SCAN+rVV10", "starting_structure": "a calculated one from the Alexandria database"}, "ground_state": {"method": "r²SCAN+rVV10", "program": "dft", "energy_above_hull_meV_per_atom": 84, "band_gap_eV": 0.21, "band_gap_with_spin_orbit_eV": 0.18, "magnetic_order": "antiferromagnetic"}, "notes_on_the_results": {"notes": ["The gap with spin–orbit coupling is HSE06's, less the 0.03 eV that the coupling takes from the gap in r²SCAN+rVV10 on this structure.", "The coupling changes the ground state's gap by at most a third, and on average narrows its direct gaps by under a third of the least one, so the bands are taken not to be inverted by it."]}, "run_times": {"this_property": ["HSE06 single point with band energies, 4 runs (18 atoms, 18 k-points, spin-polarised): from 90 s (bands at 6 k-points) to 4.8 min (bands at 17 k-points) on 16 vCPUs (Intel Xeon), summing to 12 min."]}}